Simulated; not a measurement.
{"step": "Al(N(CH3)2)3* → Al(N(CH3)2)2* + N(CH3)2*", "covered_by": "acac*, 4 in the cell, or 2.2 a nm²", "abbreviations": {"acac": "acetylacetonate, C5H7O2"}, "face": "θ-CuAl₂(001)", "about": "Part of a network of reactions for the thermal atomic layer deposition of CuAl2 on itself. The slab was cut from the crystal at rev-vdW-DF2's lattice (a = 6.044, c = 4.870 Å), and is 7.1 Å thick, with its lowest 55% of atoms held and Al outermost. In rev-vdW-DF2 it had the lowest surface energy of 29 endings of 9 low-index faces that aren't polar, each in its smallest cell, at chemical potentials midway between those of the film's equilibria with its two neighbouring solids. In rev-vdW-DF2's tests of this slab with Cl, CO and an adatom, a finer k-mesh than the energies' moved an energy of adsorption by up to 0.07 eV (5.8%), a wider cell (where the site was the same) by 0.02 eV (1.8%), and more held layers by 0.10 eV (8.0%), where the percentages are of those energies' mean size. The film is taken to be this form of the crystal, though it may grow in another, or be amorphous.", "method": "Plane-wave PAW DFT in our DFT code. rev-vdW-DF2 made the structures and vibrations, from starts that learned potentials proposed, and r²SCAN+rVV10, optB88-vdW and RPBE are single points on those structures. optB88-vdW is close kin to rev-vdW-DF2, so their agreement shows little. RPBE has no dispersion, so it binds large fragments too weakly, to the slab and to each other. A star marks what is adsorbed. Energies are electronic, with no zero-point energy unless they say so. PET-MAD ran with D3 dispersion. The slab is Al80Cu30, with its lowest 60 atoms held, in a cell of 1.83 nm² by 27.5 Å, with a dipole correction. Its k-mesh is 2×2 shifted for structures and 3×3 for energies, which are extrapolated from a Gaussian smearing of 0.2 eV. Each energy had a search for lower electronic states. rev-vdW-DF2's also tested for a magnet, and the other methods have spin only where it found one. In a bond or a structure the slab's atoms are marked (s) and the layer's (l), and z is from the slab's highest atom under the layer alone. Atoms count as bonded within 1.22 times the sum of their covalent radii plus 0.1 Å, and hollows of different stacking aren't told apart. Wavenumbers are with the slab held still, so by the reduced mass the stretch of a bond to one of its atoms is too low, by up to about half where that atom is much the lighter. The layer is held still too, so the stretch of a heavy atom's bond to one of its light atoms can be several times too low. The layer's copies are spectators, and whatever the equation names is added to them. Every structure has that same count, which stay whole on the slab but are arranged anew, and its energy is taken against the layer alone, as its own search arranged it, which needn't be the lowest way. What is added can squeeze the spectators into the rest of a small cell, which can cost more than on a wide face at this coverage. Only a metal atom that is added, bare or in a complex, may bond to spectators, and not if one of its ligands is their like. Any other bond to one counts as another species, and so as another step. Whether such a layer would form, or last at a process's temperature, isn't tested here. Each reactant and product is at its lowest found, in a cell of its own with the whole layer. But Al(N(CH3)2)3* was sought by landing the free molecule, so a lower form may lie behind a barrier. A path may pass through such a form, and the values still count from the given one.", "the_layer_alone_in_rev-vdW-DF2": {"copies_by_their_bonds": {"C to 1 Al; O to 1 Al; O to 2 Al": 4}}, "search": "The learned potential PET-MAD began 18 scans and 40 guesses with the bonds half made, tried tops in 64 further arrangements of the spectators, and refined the lowest. DFT tried 2 of its lowest paths, and a lower one may exist. Moves between sites, of the spectators too, are taken to be faster than the step.", "known_errors": ["Against 15 barriers of small molecules on Ru, Rh, Ir and NiAl, derived from measurements (three are those of functionals that match molecular beams, one of them RPBE), the mean absolute error was 0.41 eV (46% of the mean size) in rev-vdW-DF2, 0.50 (55%) in r²SCAN+rVV10, 0.35 (39%) in optB88-vdW and 0.16 (18%) in RPBE. On average rev-vdW-DF2 put the 7 from the gas 0.56 eV (77%) too low, the 5 splittings on the surface 0.29 eV (31%) too low and the 3 recombinations 0.28 eV (22%) too high. In rev-vdW-DF2, 29 differences between them of over 0.2 eV (0.87 on average) were 58% off, and 86% had the right sign. So rev-vdW-DF2 missed our pass mark (0.2 eV and 25%, with differences under 50% off and 85% right in sign). RPBE met it. Trends between faces are barely tested. No measured case had a halogen, a precursor or a large ligand, or was on Mo or a silicide.", "In all 26 whole reactions that were checked against tabulated enthalpies (of metal halides, carbonyls and RuO₄), all four methods put the way from the gaseous precursor to the film too far uphill, by a mean 1.6 to 1.9 eV a molecule (47% to 57% of the mean size). Their spread doesn't show this error, and how it's shared among the steps is unknown.", "That check is of clean faces. Among spectators only two values were checked, water's binding among O on Ru and CO's barrier to burning among O on Rh (with 0.44 of a layer, against the measured 0.5), and the mean absolute error was 0.18 eV (20% of the mean size) in rev-vdW-DF2, 0.33 (37%) in r²SCAN+rVV10, 0.18 (21%) in optB88-vdW and 0.27 (30%) in RPBE. These are too few for a pass.", "A lower arrangement may exist. A fragment that is no step's reactant has seldom had such a start.", "Of 161 random states and tops on covered faces, a search twice as long from another seed found one lower by over 0.1 eV for 29 (18%), by 1.12 eV at most, and only a higher one for 25. It found one for 1 of the 2 that had none.", "In 14 random cases with no spin in the narrower cells, VASP's r²SCAN+rVV10 gave the saddles' heights over their two ends within 0.008 eV of this program's on average (1.0% of their mean size), and 0.04 eV at worst."], "outcome": "The top is a saddle that was converged on DFT's forces, with a negative curvature along its mode. DFT relaxations from its two sides gave the structures before and after it. Those could stop at 0.05 eV/Å, so either may be a shelf and no true minimum.", "top_above_the_reactants_eV": {"covered": {"rev-vdW-DF2": 1.57, "r²SCAN+rVV10": 1.59, "optB88-vdW": 1.69, "RPBE": 0.9, "range": "0.79 eV, 55% of their mean size (0.12 eV without RPBE)"}, "clean": {"rev-vdW-DF2": 0.87, "r²SCAN+rVV10": 1.09, "optB88-vdW": 0.84, "RPBE": 0.59}}, "top_above_the_free_molecule_eV": {"covered": {"rev-vdW-DF2": 0.2, "r²SCAN+rVV10": -0.04, "optB88-vdW": -0.06, "RPBE": 2.93, "range": "2.99 eV, 370% of their mean size (0.26 eV without RPBE)", "signs": "differ"}, "clean": {"rev-vdW-DF2": -1.82, "r²SCAN+rVV10": -1.83, "optB88-vdW": -1.95, "RPBE": -0.48}}, "rise_of_the_top_from_the_clean_face_eV": {"rev-vdW-DF2": 2.01, "r²SCAN+rVV10": 1.79, "optB88-vdW": 1.89, "RPBE": 3.41, "range": "1.62 eV, 71% of their mean size (0.22 eV without RPBE)", "signs": "agree"}, "entrance": "PET-MAD pressed the molecule through the layer onto the slab and lifted it off in several ways, and DFT relaxed only the highest point of the lowest one or two, with the height of its centre held and springs that keep its bonds from stretching far, which can raise it. A point whose layer then moved by over 0.8 Å is passed over, so the easiest way in may be lower. It lay 6.5 Å from the slab, and at 0.86 eV against the free molecule in rev-vdW-DF2. It was still 1.1 Å above the layer there, so that energy probably comes from bending the molecule or rearranging the layer, which weren't told apart. It may be a real cost of getting ready to bind, or may be the search's. The layer moved by up to 0.6 Å in that relaxation, so a point further in may lie higher.", "rates": {"about": "By transition-state theory, at kT/h over the highest in free energy of the top and the two sides, with no tunnelling, diffusion or count of equivalent paths. Where two fragments meet, a constant is per site, and is to be multiplied by both coverages. The adsorbate's atoms vibrate harmonically on a rigid slab, with imaginary modes and those under 50 cm⁻¹ raised to that, which understates the entropy of what is loosely bound. They leave out the layer's own vibrations and the entropy of its arrangements. The products apart have no energy here, so no rise to them is counted.", "°C": [200, 300, 400], "forward": {"rev-vdW-DF2_zero_point_change_to_the_top_eV": -0.03, "rev-vdW-DF2_prefactor_over_the_top_at_300_°C_per_s": "1.1e+13", "log10_rate_constant_per_s": {"rev-vdW-DF2": [-3.4, -0.5, 1.5], "r²SCAN+rVV10": [-3.6, -0.7, 1.4], "optB88-vdW": [-4.7, -1.6, 0.6], "RPBE": [3.7, 5.3, 6.5], "range": [8.4, 6.9, 5.9], "range_without_RPBE": [1.3, 1.1, 0.9]}}, "from_the_gas": {"about": "Of an ideal gas that is trapped at every collision, and then either leaves or takes this step, on 15 sites a nm². It assumes a free way to where the path begins, which may be a ready hole in the layer, so the real chance may be orders of magnitude lower.", "collisions_per_site_and_s_at_10_Pa": [6400.0, 5800.0, 5400.0], "log10_chance_per_collision_if_the_way_in_is_free": {"rev-vdW-DF2": [-10.5, -9.9, -9.4], "r²SCAN+rVV10": [-7.9, -7.8, -7.6], "optB88-vdW": [-7.7, -7.6, -7.5], "RPBE": [-39.6, -33.9, -29.9], "range": [31.9, 26.3, 22.4], "range_without_RPBE": [2.8, 2.3, 1.9]}}}, "in_rev-vdW-DF2": {"apart": {"Al(N(CH3)2)3*": "Al to 2 Al; N to 1 Al (×2)"}, "along_the_path": {"before": {"eV_against_the_top_on_the_structures_mesh": -1.34, "parting_Al1–N6_Å": 1.96, "bonded": "Al to 2 Al; N to 1 Al (×2)"}, "top": {"eV_against_the_top_on_the_structures_mesh": 0.0, "parting_Al1–N6_Å": 3.49, "bonded": "Al to 2 Al; N to 1 Al (×2)"}, "after": {"eV_against_the_top_on_the_structures_mesh": -0.13, "parting_Al1–N6_Å": 3.91, "bonded": "Al to 2 Al; N to 2 Al; N to 1 Al"}}, "at_the_top": {"bonds_to_the_slab_Å": {"Al1–Al(s)": [2.53, 2.88], "N6–Al(s)": [1.88], "N15–Al(s)": [2.09]}, "own_bonds_Å": {"C2–N6": 1.46, "N6–C7": 1.47, "Al1–N15": 1.93, "C11–N15": 1.48, "N15–C16": 1.48, "Al1–N24": 1.8, "C20–N24": 1.45, "N24–C25": 1.45}, "bader_charge_e": -1.47, "bader_charges_e": {"Al1": 1.05, "C2": 0.34, "N6": -1.42, "C7": 0.29, "C11": 0.3, "N15": -1.52, "C16": 0.28, "C20": 0.33, "N24": -1.41, "C25": 0.36}, "work_function_eV": {"the_layer_alone": 3.61, "with_it": 2.97}, "wavenumbers_cm-1": "68i 60 80 96 106 111 130 150 170 187 205 209 220 223 227 239 253 265 271 283 297 310 319 368 386 409 439 530 551 634 874 916 973 1016 1030 1056 1069 1072 1080 1083 1106 1128 1130 1134 1157 1191 1202 1254 1371 1375 1392 1397 1404 1410 1413 1417 1423 1426 1429 1431 1437 1444 1447 1459 1464 1467 2840 2851 2869 2878 2880 2884 2896 2936 2939 2942 2962 2972 2975 2983 3009 3016 3027 3069", "to_the_nearest_spectators_Å": ["H13–H(l) 1.98", "H4–H(l) 2.14", "H10–H(l) 3.04"], "structure_Å": "Al1 0.00 0.00 1.98; C2 -3.64 -0.15 2.35; H3 -2.82 -0.27 3.08; H4 -4.55 0.08 2.92; H5 -3.80 -1.10 1.83; N6 -3.32 0.90 1.39; C7 -2.94 2.14 2.09; H8 -2.14 2.68 1.55; H9 -2.54 1.90 3.09; H10 -3.80 2.82 2.22; C11 -1.39 -2.51 2.66; H12 -1.58 -2.01 3.62; H13 -1.16 -3.56 2.87; H14 -2.30 -2.48 2.06; N15 -0.25 -1.91 1.93; C16 1.00 -2.51 2.45; H17 1.04 -3.59 2.22; H18 1.89 -2.06 1.98; H19 1.09 -2.38 3.54; C20 0.33 2.09 3.80; H21 -0.48 2.61 4.35; H22 1.28 2.26 4.36; H23 0.43 2.57 2.82; N24 0.06 0.67 3.65; C25 -0.06 0.01 4.94; H26 -0.21 -1.07 4.83; H27 0.85 0.17 5.55; H28 -0.91 0.42 5.52; Al(s) -0.38 -1.90 -0.15; Al(s) 0.57 0.97 -0.28; Al(s) -2.65 0.49 -0.32; H(l) -2.34 -5.07 3.37; H(l) -6.10 -1.00 1.92; H(l) -6.62 3.95 2.28"}}, "notes": ["In RPBE the reactant lies above the free molecule at this structure, so barriers and rates from that state mean little there."], "notes_on_the_results": {"doubts": ["Al(N(CH3)2)3*, with the layer, moves an atom of the slab by about 1.03 Å, so it doesn't simply lie on the face as that was cut.", "The top, with the layer, moves an atom of the slab by about 0.89 Å, so it doesn't simply lie on the face as that was cut."]}, "run_times": ["a search for a fragment's layers with the learned potential PET-MAD (250 atoms): 6,349 s on 16 vCPUs (AMD EPYC).", "anneals by molecular dynamics, and relaxations with a learned potential, and not DFT (166 atoms): 135 s on one shared H100.", "relaxations with a learned potential, and not DFT (166 atoms): 4 s on one shared H100.", "rev-vdW-DF2 relaxation of a slab in our DFT code, 5 runs (166 atoms): 133 to 448 s each on 16 vCPUs (AMD EPYC).", "rev-vdW-DF2 single point on a slab in our DFT code, with a search for lower electronic states, 3 runs (166 to 194 atoms): 69 to 341 s each on 16 vCPUs (AMD EPYC).", "a search for a fragment's poses with the learned potential PET-MAD (138 atoms): 2,027 s on 16 vCPUs (AMD EPYC).", "a search for a step's saddles with the learned potential PET-MAD, 2 runs (138 to 194 atoms): 1,009 to 4,484 s each on 16 vCPUs (AMD EPYC, Intel Xeon).", "a search for a fragment's poses among spectators with the learned potential PET-MAD (194 atoms): 6,081 s on 16 vCPUs (Intel Xeon).", "rev-vdW-DF2 search for a saddle and its ends in our DFT code, with the learned potential PET-MAD choosing the steps (194 atoms): 1,199 s on 16 vCPUs (AMD EPYC).", "r²SCAN+rVV10 single point on a slab in our DFT code, with a search for lower electronic states, 2 runs (166 to 194 atoms): 267 to 540 s each on 16 vCPUs (AMD EPYC, Intel Xeon).", "optB88-vdW single point on a slab in our DFT code, with a search for lower electronic states, 2 runs (166 to 194 atoms): 76 to 140 s each on 16 vCPUs (AMD EPYC).", "RPBE single point on a slab in our DFT code, with a search for lower electronic states, 2 runs (166 to 194 atoms): 63 to 326 s each on 16 vCPUs (AMD EPYC, Intel Xeon).", "rev-vdW-DF2 force constants of an adsorbate by finite differences in our DFT code, 5 runs (194 atoms): 1,206 to 3,620 s each on 16 vCPUs (AMD EPYC, Intel Xeon)."]}